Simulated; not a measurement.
{"series": "Mo(acac)3* → Mo(CH3C(O)CC(CH3)O)(acac)2* + H* (acac is acetylacetonate, C5H7O2) on Mo(110)", "what_changes": "the layer that covers the face", "about": "These values are gathered from the members' own records, and the series may have further members that aren't given here. A pair of members is compared in the methods that have both. The methods disagree on it if two put it in opposite orders, each by more than any stated margin, and it's otherwise too close to tell if one is within that margin. Signs are counted likewise. A percentage is null where the mean size is within the margin. Agreement between methods doesn't show that they're right.", "quantities": [{"quantity": "the top above the free molecule, in eV", "methods_and_checks": ["Plane-wave PAW DFT. rev-vdW-DF2 made the structures and vibrations, from starts that learned potentials proposed, and r²SCAN+rVV10, optB88-vdW and RPBE are single points on those structures. optB88-vdW is close kin to rev-vdW-DF2, so their agreement shows little. RPBE has no dispersion, so it binds large fragments too weakly, to the slab and to each other. A star marks what is adsorbed. Energies are electronic, with no zero-point energy unless they say so. PET-MAD ran with D3 dispersion. A covered cell keeps its whole layer, and no barrier to getting through that is counted. Against 15 barriers of small molecules on Ru, Rh, Ir and NiAl, derived from measurements (three are those of functionals that match molecular beams, one of them RPBE), the mean absolute error was 0.41 eV (46% of the mean size) in rev-vdW-DF2, 0.50 (55%) in r²SCAN+rVV10, 0.35 (39%) in optB88-vdW and 0.16 (18%) in RPBE. On average rev-vdW-DF2 put the 7 from the gas 0.56 eV (77%) too low, the 5 splittings on the surface 0.29 eV (31%) too low and the 3 recombinations 0.28 eV (22%) too high. In rev-vdW-DF2, 29 differences between them of over 0.2 eV (0.87 on average) were 58% off, and 86% had the right sign. So rev-vdW-DF2 missed our pass mark (0.2 eV and 25%, with differences under 50% off and 85% right in sign). RPBE met it. Trends between faces are barely tested. No measured case had a halogen, a precursor or a large ligand, or was on Mo or a silicide. That check is of clean faces. Among spectators only two values were checked, water's binding among O on Ru and CO's barrier to burning among O on Rh (with 0.44 of a layer, against the measured 0.5), and the mean absolute error was 0.18 eV (20% of the mean size) in rev-vdW-DF2, 0.33 (37%) in r²SCAN+rVV10, 0.18 (21%) in optB88-vdW and 0.27 (30%) in RPBE. These are too few for a pass."], "members": [{"member": "none", "rev-vdW-DF2": -6.19, "r²SCAN+rVV10": -6.41, "optB88-vdW": -5.86, "RPBE": -1.36}, {"member": "acac*, 2 in the cell, or 1.1 a nm² (acac is acetylacetonate, C5H7O2)", "note": "Its own record lists doubts. ", "rev-vdW-DF2": -5.76, "r²SCAN+rVV10": -6.0, "optB88-vdW": -5.49, "RPBE": -0.14}, {"member": "C2H5*, 6 in the cell, or 3.4 a nm²", "rev-vdW-DF2": -3.65, "r²SCAN+rVV10": -3.83, "optB88-vdW": -3.73, "RPBE": 2.32}, {"member": "CH3*, 8 in the cell, or 4.6 a nm²", "note": "Its own record lists doubts.", "rev-vdW-DF2": -2.81, "r²SCAN+rVV10": -2.91, "optB88-vdW": -2.84, "RPBE": 2.74}, {"member": "NH*, 12 in the cell, or 6.8 a nm²", "rev-vdW-DF2": -3.8, "r²SCAN+rVV10": -3.77, "optB88-vdW": -3.59, "RPBE": 1.64}, {"member": "CO*, 14 in the cell, or 8.0 a nm²", "note": "Its own record lists doubts.", "rev-vdW-DF2": -2.27, "r²SCAN+rVV10": -2.12, "optB88-vdW": -2.17, "RPBE": 4.07}, {"member": "H*, 16 in the cell, or 9.1 a nm²", "rev-vdW-DF2": -4.89, "r²SCAN+rVV10": -5.05, "optB88-vdW": -4.58, "RPBE": 0.06}, {"member": "O*, 16 in the cell, or 9.1 a nm²", "note": "Its own record lists doubts.", "rev-vdW-DF2": -3.54, "r²SCAN+rVV10": -3.76, "optB88-vdW": -3.38, "RPBE": 1.29}, {"member": "Si*, 20 in the cell, or 11.4 a nm²", "note": "Its own record lists doubts.", "rev-vdW-DF2": -0.89, "r²SCAN+rVV10": -1.19, "optB88-vdW": -0.97, "RPBE": 1.75}, {"member": "Al*, 25 in the cell, or 14.3 a nm²", "note": "Its own record lists doubts.", "rev-vdW-DF2": -0.95, "r²SCAN+rVV10": -1.14, "optB88-vdW": -1.16, "RPBE": 1.72}, {"member": "Zn*, 25 in the cell, or 14.3 a nm²", "note": "Its own record lists doubts.", "rev-vdW-DF2": 1.09, "r²SCAN+rVV10": 1.31, "optB88-vdW": 0.85, "RPBE": 3.87}, {"member": "B*, 42 in the cell, or 24.0 a nm²", "note": "Its own record lists doubts.", "rev-vdW-DF2": -1.36, "r²SCAN+rVV10": -0.89, "optB88-vdW": -1.42, "RPBE": 1.43}], "agreement": {"margin": 0.05, "all methods but RPBE": {"on_each_member's_sign": {"agree": 12, "disagree": 0}, "on_each_pair's_order": {"agree": 61, "disagree": 3, "too_close_to_tell": 2}}, "all methods": {"on_each_member's_sign": {"agree": 3, "disagree": 9}, "on_each_pair's_order": {"agree": 49, "disagree": 16, "too_close_to_tell": 1}}, "r²SCAN+rVV10 against rev-vdW-DF2": {"on_each_member's_sign": {"agree": 12, "disagree": 0}, "on_each_pair's_order": {"agree": 61, "disagree": 3, "too_close_to_tell": 2}, "mean_difference": -0.0617, "mean_absolute_difference_as_percent_of_the_mean_size": 6.7, "mean_absolute_difference_in_changes_between_members_as_percent_of_their_mean_size": 9.9}, "optB88-vdW against rev-vdW-DF2": {"on_each_member's_sign": {"agree": 12, "disagree": 0}, "on_each_pair's_order": {"agree": 65, "disagree": 1}, "mean_difference": 0.0567, "mean_absolute_difference_as_percent_of_the_mean_size": 5.6, "mean_absolute_difference_in_changes_between_members_as_percent_of_their_mean_size": 9.3}, "RPBE against rev-vdW-DF2": {"on_each_member's_sign": {"agree": 3, "disagree": 9}, "on_each_pair's_order": {"agree": 52, "disagree": 13, "too_close_to_tell": 1}, "mean_difference": 4.53, "mean_absolute_difference_as_percent_of_the_mean_size": 146.3, "mean_absolute_difference_in_changes_between_members_as_percent_of_their_mean_size": 62.9}}}]}